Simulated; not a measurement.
{"formula": "NiRh9Ir2", "space_group": "P4/mmm", "property": "relaxed structure and formation energy", "method": {"name": "r²SCAN", "program": "dft", "known_error": "On magnetic metals in our tests, it missed measured formation enthalpies by 0.08 eV per atom and volumes by 2% on average. Its competing phases and elements may have used any of our builds. Put on one zero, their energies agreed within 0.13 meV per atom in nine of ten, but about one magnetic run in fifty ended in another state."}, "notes": ["A learned potential took the relaxation's first steps, and DFT finished it. No distortion of lower symmetry was looked for, except any that an order of spins or orbitals brings, so the crystal may be unstable against one.", "The values with spin–orbit coupling rest on a further run, with no atom moved and the spins started along c. All the others leave it out.", "The hull is built from a list of measured and predicted phases of these elements, in the same method. Most of those were relaxed by a learned potential and then loosely by DFT, which in a few left the potential's cell as it was.", "In our tests the cohesive energies of 22 transition metals missed by 0.4 eV per atom on average, and a compound carries its elements' errors in proportion.", "The states at the Fermi level are averaged over about 0.1 eV.", "A label such as Rh1 counts that element's sites, in the structure's order.", "The formation energy is relative to ferromagnetic fcc Ni, fcc Rh and fcc Ir.", "Our list of phases has no other structure of this formula, so none was compared.", "r²SCAN can give a metal moments that are too large, or that the real one lacks, and can choose the wrong order."], "caution": "Some of these results are doubtful; see the notes after them.", "structure": {"cell": {"a": 3.791, "c": 11.348}, "sites": [["Ni", "1a", 0, 0, 0], ["Rh", "1c", 0.5, 0.5, 0], ["Rh", "2e", 0, 0.5, 0.5], ["Rh", "2h", 0.5, 0.5, 0.3332], ["Rh", "4i", 0, 0.5, 0.1638], ["Ir", "2g", 0, 0, 0.3291]], "relaxed_in": "r²SCAN", "before_relaxation": {"source": "a calculated one from the Alexandria database", "space_group": "P4/mmm", "cell": {"a": 3.833, "c": 11.478}, "sites": [["Ni", "1a", 0, 0, 0], ["Rh", "1c", 0.5, 0.5, 0], ["Rh", "2e", 0, 0.5, 0.5], ["Rh", "2h", 0.5, 0.5, 0.3334], ["Rh", "4i", 0, 0.5, 0.1642], ["Ir", "2g", 0, 0, 0.3291]]}}, "values": {"formation_energy_eV_per_atom": 0.004, "energy_above_hull_meV_per_atom": 19, "cohesive_energy_eV_per_atom": 5.65, "band_gap_eV": 0.0, "states_at_fermi_level_per_eV_per_atom": 1.11, "unenhanced_sommerfeld_coefficient_mJ_per_K2_per_mol_of_atoms": 2.61, "density_g_per_cm3": 13.94, "volume_Å3_per_atom": 13.59, "magnetic_order": "antiferromagnetic", "kind_of_order_is_decided_in_this_method": false, "net_moment_μB_per_formula_unit": 0.0, "formation_energy_with_spin_orbit_eV_per_atom": -0.001, "band_gap_with_spin_orbit_eV": 0.0, "states_at_fermi_level_with_spin_orbit_per_eV_per_atom": 1.13, "dimensions_of_bonding": 3, "is_polar": false, "nearest_neighbours_Å": {"Ni–Rh": 2.65, "Rh–Rh": 2.65, "Rh–Ir": 2.67}, "neighbours": {"Ni": "12 Rh (8 at 2.65 and 4 at 2.68 Å) [cuboctahedron]", "Rh1": "8 Rh at 2.65 Å and 4 Ni at 2.68 Å [cuboctahedron]", "Rh2": "8 Rh at 2.68 Å and 4 Ir at 2.71 Å [cuboctahedron]", "Rh3": "8 Rh (4 at 2.68 and 4 at 2.70 Å) and 4 Ir at 2.68 Å [cuboctahedron]", "Rh4": "2 Ni at 2.65 Å, 8 Rh (2 at 2.65, 4 at 2.68 and 2 at 2.70 Å) and 2 Ir at 2.67 Å [cuboctahedron]", "Ir": "12 Rh (4 at 2.67, 4 at 2.68 and 4 at 2.71 Å) [cuboctahedron]"}, "shortest_distances_of_other_pairs_Å": {"Ni–Ir": 3.73, "Ni–Ni": 3.79, "Ir–Ir": 3.79}, "lowest_mixture_of_other_formulas": [{"formula": "Rh4Ir", "space_group": "I4/m", "share_of_atoms": 0.833, "formation_energy_eV_per_atom": -0.018, "structure_is_from": "Alexandria"}, {"formula": "Ni4Rh", "space_group": "I4/m", "share_of_atoms": 0.104, "formation_energy_eV_per_atom": -0.002, "structure_is_from": "Alexandria"}, {"formula": "Rh", "share_of_atoms": 0.062}], "energy_above_that_mixture_meV_per_atom": 19}, "notes_on_the_results": {"notes": ["The magnetic order is undecided, since the lowest states are too close to rank with confidence."]}, "run_times": {"relaxation_and_ground_state": ["The learned potential PET-OMat, first guess at the structure, which DFT may not use (12 atoms): 9 s on 4 vCPUs (AMD EPYC).", "r²SCAN single point, 4 runs (12 atoms): from 11 s (50 k-points, spin-polarised) to 47 s (288 k-points, spin-polarised, light settings) on 4 vCPUs, summing to 2.2 min.", "r²SCAN single point, 11 runs (spin-polarised): from 11 s (12 atoms, 486 k-points) to 64 s (48 atoms, 72 k-points, light settings) on 16 vCPUs, summing to 5.4 min.", "r²SCAN relaxation (12 atoms, 256 k-points, spin-polarised, 5 steps): 18 s on 16 vCPUs (AMD EPYC).", "r²SCAN single point with band energies (24 atoms, 324 k-points, bands at 77 k-points, spin-polarised): 69 s on 16 vCPUs (AMD EPYC).", "r²SCAN single point with density of states (24 atoms, 98 k-points, 784-point k-mesh for the density of states, spin-polarised): 46 s on 16 vCPUs (AMD EPYC).", "r²SCAN+SOC single point with density of states (24 atoms, 98 k-points, 784-point k-mesh for the density of states): 3.0 min on 16 vCPUs (AMD EPYC).", "Together these used 3.0 vCPU-hours."]}}